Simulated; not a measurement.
{"material": "NiAs on O-terminated diamond(001)", "family": "contacts to diamond", "design": {"semiconductor": "diamond", "face": "(001)", "contact": "NiAs", "termination": "O"}, "name": "NiAs on O-terminated diamond(001)", "semiconductor": "diamond", "semiconductor_face": "(001)", "contact": "NiAs", "contact_structure": "NiAs type", "contact_space_group": "P6_3/mmc", "spin": "none, so any magnetic order is left out", "terminating_element": "O", "segregated_element": null, "method": "Periodic cells of alternating semiconductor and contact, each with two interfaces and its own orientation of the contact, which takes the strain. The learned potential PET-MAD chose each cell's endings and arrangement. Our DFT code then relaxed all but the semiconductor's middle in r²SCAN (PAW, 480 eV). A barrier joins r²SCAN's Fermi level to the bulk's HSE06 band edges through the electrostatic potential in that middle, with spin–orbit coupling in the valence edge. It and the interface energy are means of the cell's two interfaces. The interface energy is against the bulk semiconductor and the strained contact, whose strain energy is the learned potential's, at the chemical potentials given, which are in the middle of any range that is left free, and against the pure element for any added atoms. That with no reservoir has each cell at the potentials that favour it least, of those that the two crystals allow. A relaxation has settled once its forces are under 0.12 eV/Å and the next step promises under 0.03 eV, or once they are under 0.35 eV/Å and two steps have gained under 0.03 eV.", "check_against_measurements": {"summary": "This method failed its comparison with measurements on such contacts. Against published hole barriers of 38 contacts on bare or terminated diamond, it was 0.62 eV off (root mean square), and 0.31 eV too high on average. The difference between two contacts or terminations was 0.66 eV off, which ties with the 0.67 eV of predicting none. Compounds and interface energies are unchecked. That comparison came before terminated faces were made to keep their order, and a rerun of most of those cases was no better. The calculated gap is 5.30 eV, against a measured 5.47 (as quoted by Baumann and Nemanich, Journal of Applied Physics 83, 2072, 1998). So these values are this method's, and aren't known to be a real contact's.", "properties": {}}, "notes": ["the interface energy includes the added atoms' binding, against their own gas or crystal, so it can be negative", "arsenic's chemical potential is against its layers as r²SCAN relaxed them, which lie much further apart than in grey arsenic", "every interface is clean and at 0 K; the search lets the outer 3 to 4 Å of each crystal mix, which for a reactive metal can take up most or all of the contact, as that may be only 11 Å thick", "the search is short and can miss the lowest arrangement, and the barriers have no image lowering or band bending", "the k-mesh is shifted to leave out the zone's centre, so states at a band's very edge aren't sampled; a negative barrier means that the Fermi level lies in the band, and its size is rough", "VASP supplied the band edges' small steps from the k-mesh to the true extrema, and the spin–orbit shift", "each face has one terminating atom for each of its outer atoms, and the search favoured arrangements that keep that layer on it under the contact"], "electron_barrier_eV": 2.85, "hole_barrier_eV": 2.45, "hse06_band_gap_eV": 5.3, "interface_energy_J_per_m2": -0.71, "interface_energy_with_no_reservoir_J_per_m2": -0.71, "values_are": "means over the cells", "cells_without_a_result": 0, "barrier_standard_error_eV": 0.37, "barrier_standard_error_is": "from the 0.52 eV by which such a contact's cells usually scatter", "chemical_potentials_against_the_elements_eV": {"C": 0.0, "Ni": -0.29, "As": -0.29}, "cells": [{"contact_face": "(10-10)", "contact_strains_percent": [4.9, 0.4], "area_angstrom2": 38.0, "formula": "C108As16Ni16O12", "electron_barrier_eV": 2.93, "hole_barrier_eV": 2.37, "interface_energy_J_per_m2": -0.77, "rough_electron_barriers_at_the_semiconductors_upper_and_lower_faces_from_the_field_in_its_middle_eV": [2.99, 2.86], "k_mesh": [6, 4, 1], "largest_force_eV_per_angstrom": 0.319, "relaxation_settled": true, "thickest_mixed_layer_angstrom": 0.0, "contact_atoms": 32, "contact_atoms_over_3.6_angstrom_from_the_semiconductors": 30, "structure_from_the_learned_potential": {"lattice_angstrom": [[5.035, 0.0, 0.0], [0.0, 7.553, 0.0], [0.825, -2.528, 32.86]], "species": ["As", "As", "As", "As", "Ni", "Ni", "Ni", "Ni", "As", "As", "O", "O", "O", "O", "O", "O", "C", "C", "C", "C", "C", "C", "C", "C", "C", "C", "C", "C", "C", "C", "C", "C", "C", "C", "C", "C", "C", "C", "C", "C", "C", "C", "C", "C", "C", "C", "C", "C", "C", "C", "C", "C", "C", "C", "C", "C", "C", "C", "C", "C", "C", "C", "C", "C", "C", "C", "C", "C", "C", "C", "C", "C", "C", "C", "C", "C", "C", "C", "C", "C", "C", "C", "C", "C", "C", "C", "C", "C", "C", "C", "C", "C", "C", "C", "C", "C", "C", "C", "C", "C", "C", "C", "C", "C", "C", "C", "C", "C", "C", "C", "C", "C", "C", "C", "C", "C", "C", "C", "C", "C", "C", "C", "C", "C", "O", "O", "O", "O", "O", "O", "As", "As", "Ni", "Ni", "Ni", "Ni", "As", "As", "As", "As", "Ni", "Ni", "Ni", "Ni", "As", "As", "As", "As", "Ni", "Ni", "Ni", "Ni"], "cartesian_positions_angstrom": [[2.09, 5.036, -13.919], [2.186, 1.259, -13.913], [4.661, 6.922, -12.627], [4.661, 3.141, -12.627], [3.348, 5.03, -11.958], [0.912, 5.03, -11.888], [0.934, 1.252, -11.944], [3.366, 1.254, -11.888], [2.143, 3.149, -10.954], [2.143, 6.913, -10.954], [2.517, 5.048, -8.282], [5.03, 5.048, -8.289], [3.784, 7.5, -7.914], [1.266, 7.504, -7.913], [3.783, 2.561, -7.918], [1.261, 2.559, -7.921], [2.523, 7.54, -7.094], [5.038, 7.539, -7.095], [2.52, 2.528, -7.103], [5.037, 2.526, -7.099], [5.041, 5.043, -7.093], [2.521, 5.046, -7.084], [5.041, 1.257, -6.245], [2.524, 1.259, -6.245], [2.52, 6.304, -6.222], [5.039, 3.772, -6.236], [5.035, 6.303, -6.226], [2.52, 3.775, -6.23], [1.262, 1.256, -5.345], [3.78, 1.257, -5.345], [1.26, 3.784, -5.333], [1.259, 6.293, -5.328], [3.783, 3.782, -5.332], [3.778, 6.29, -5.329], [1.257, 0.003, -4.447], [1.26, 2.516, -4.45], [3.778, 2.516, -4.452], [1.256, 5.037, -4.442], [3.78, -0.002, -4.449], [3.776, 5.037, -4.446], [2.518, 0.0, -3.561], [2.518, 2.518, -3.561], [2.518, 5.036, -3.561], [0.0, 0.0, -3.561], [0.0, 2.518, -3.561], [0.0, 5.036, -3.561], [2.518, 1.259, -2.67], [2.518, 3.777, -2.67], [2.518, 6.294, -2.67], [0.0, 1.259, -2.67], [0.0, 3.777, -2.67], [5.036, 6.294, -2.67], [3.777, 6.294, -1.78], [3.777, 1.259, -1.78], [3.777, 3.777, -1.78], [1.259, 6.294, -1.78], [1.259, 1.259, -1.78], [1.259, 3.777, -1.78], [3.777, 7.553, -0.89], [3.777, 2.518, -0.89], [3.777, 5.036, -0.89], [1.259, 7.553, -0.89], [1.259, 2.518, -0.89], [1.259, 5.036, -0.89], [0.0, 5.036, 0.0], [0.0, 0.0, 0.0], [0.0, 2.518, 0.0], [2.518, 5.036, 0.0], [2.518, 0.0, 0.0], [2.518, 2.518, 0.0], [0.0, 6.294, 0.89], [0.0, 1.259, 0.89], [0.0, 3.777, 0.89], [2.518, 6.294, 0.89], [2.518, 1.259, 0.89], [2.518, 3.777, 0.89], [1.259, 3.777, 1.78], [1.259, 6.294, 1.78], [1.259, 1.259, 1.78], [3.777, 3.777, 1.78], [3.777, 6.294, 1.78], [3.777, 1.259, 1.78], [1.259, 5.036, 2.67], [1.259, 7.553, 2.67], [1.259, 2.518, 2.67], [3.777, 5.036, 2.67], [3.777, 7.553, 2.67], [3.777, 2.518, 2.67], [2.518, 2.518, 3.561], [2.518, 5.036, 3.561], [2.518, 0.0, 3.561], [5.036, 2.518, 3.561], [5.036, 5.036, 3.561], [5.036, 0.0, 3.561], [-0.001, 1.261, 4.448], [5.032, 6.291, 4.446], [2.524, 6.288, 4.446], [2.521, 1.265, 4.449], [2.518, 3.778, 4.451], [-0.002, 3.777, 4.448], [1.258, 6.291, 5.316], [1.257, 1.261, 5.318], [1.259, 3.775, 5.324], [3.778, 1.252, 5.35], [3.778, 6.295, 5.347], [3.777, 3.785, 5.353], [1.259, 5.007, 6.19], [1.259, 0.025, 6.178], [1.255, 2.52, 6.22], [3.777, 2.519, 6.226], [3.781, 7.52, 6.256], [3.772, 5.068, 6.263], [2.475, 5.039, 7.119], [0.048, 7.547, 7.116], [2.477, 7.543, 7.119], [-0.004, 2.517, 7.118], [2.519, 2.524, 7.118], [0.04, 5.043, 7.119], [0.002, 1.246, 7.962], [2.518, 1.248, 7.968], [2.093, 6.294, 7.974], [2.516, 3.792, 7.969], [0.004, 3.788, 7.967], [0.428, 6.291, 7.967], [3.78, 3.833, 8.782], [3.782, 1.2, 8.786], [1.26, 1.228, 8.792], [1.264, 3.812, 8.789], [2.522, 6.292, 9.275], [-0.014, 6.294, 9.27], [1.242, 6.293, 10.578], [0.496, 2.513, 11.234], [1.63, 4.48, 12.051], [1.628, 0.55, 12.053], [4.163, 0.886, 12.212], [4.166, 4.14, 12.216], [3.169, 6.289, 12.828], [2.687, 2.513, 12.94], [0.431, 4.406, 14.084], [0.426, 0.619, 14.085], [1.668, 2.515, 15.114], [1.722, 6.292, 14.83], [4.186, 2.51, 14.982], [4.223, 6.286, 15.065], [2.947, 0.614, 15.981], [2.951, 4.41, 15.982], [0.394, 2.51, 17.092], [0.496, 6.287, 17.038], [1.694, 4.426, 18.044], [1.691, 0.6, 18.044], [4.227, 4.389, 18.041], [4.225, 0.627, 18.039]]}, "structure_relaxed_in_r2scan": {"lattice_angstrom": [[5.035, 0.0, 0.0], [0.0, 7.553, 0.0], [0.83, -2.527, 32.946]], "species": ["As", "As", "As", "As", "Ni", "Ni", "Ni", "Ni", "As", "As", "O", "O", "O", "O", "O", "O", "C", "C", "C", "C", "C", "C", "C", "C", "C", "C", "C", "C", "C", "C", "C", "C", "C", "C", "C", "C", "C", "C", "C", "C", "C", "C", "C", "C", "C", "C", "C", "C", "C", "C", "C", "C", "C", "C", "C", "C", "C", "C", "C", "C", "C", "C", "C", "C", "C", "C", "C", "C", "C", "C", "C", "C", "C", "C", "C", "C", "C", "C", "C", "C", "C", "C", "C", "C", "C", "C", "C", "C", "C", "C", "C", "C", "C", "C", "C", "C", "C", "C", "C", "C", "C", "C", "C", "C", "C", "C", "C", "C", "C", "C", "C", "C", "C", "C", "C", "C", "C", "C", "C", "C", "C", "C", "C", "C", "O", "O", "O", "O", "O", "O", "As", "As", "Ni", "Ni", "Ni", "Ni", "As", "As", "As", "As", "Ni", "Ni", "Ni", "Ni", "As", "As", "As", "As", "Ni", "Ni", "Ni", "Ni"], "cartesian_positions_angstrom": [[2.084, 5.035, -13.955], [2.178, 1.258, -13.951], [4.665, 6.919, -12.632], [4.664, 3.15, -12.632], [3.357, 5.035, -11.986], [0.916, 5.035, -11.914], [0.919, 1.258, -11.972], [3.364, 1.258, -11.93], [2.143, 3.142, -10.957], [2.142, 6.927, -10.957], [2.523, 5.036, -8.304], [5.024, 5.037, -8.309], [3.779, 7.496, -7.911], [1.258, 7.513, -7.924], [3.784, 2.555, -7.914], [1.266, 2.558, -7.906], [2.516, 7.541, -7.103], [5.039, 7.54, -7.099], [2.527, 2.527, -7.102], [5.039, 2.53, -7.101], [5.041, 5.036, -7.113], [2.522, 5.036, -7.105], [5.033, 1.258, -6.241], [2.516, 1.258, -6.24], [2.516, 6.298, -6.227], [5.034, 3.776, -6.229], [5.031, 6.296, -6.23], [2.516, 3.772, -6.23], [1.255, 1.262, -5.344], [3.776, 1.26, -5.346], [1.258, 3.779, -5.337], [1.255, 6.291, -5.337], [3.775, 3.778, -5.336], [3.774, 6.287, -5.334], [1.26, -0.001, -4.454], [1.26, 2.52, -4.448], [3.775, 2.518, -4.45], [1.26, 5.035, -4.449], [3.775, -0.001, -4.453], [3.776, 5.032, -4.445], [2.518, 0.0, -3.561], [2.518, 2.518, -3.561], [2.518, 5.036, -3.561], [0.0, 0.0, -3.561], [0.0, 2.518, -3.561], [0.0, 5.036, -3.561], [2.518, 1.259, -2.67], [2.518, 3.777, -2.67], [2.518, 6.294, -2.67], [0.0, 1.259, -2.67], [0.0, 3.777, -2.67], [5.036, 6.294, -2.67], [3.777, 6.294, -1.78], [3.777, 1.259, -1.78], [3.777, 3.777, -1.78], [1.259, 6.294, -1.78], [1.259, 1.259, -1.78], [1.259, 3.777, -1.78], [3.777, 7.553, -0.89], [3.777, 2.518, -0.89], [3.777, 5.036, -0.89], [1.259, 7.553, -0.89], [1.259, 2.518, -0.89], [1.259, 5.036, -0.89], [0.0, 5.036, 0.0], [0.0, 0.0, 0.0], [0.0, 2.518, 0.0], [2.518, 5.036, 0.0], [2.518, 0.0, 0.0], [2.518, 2.518, 0.0], [0.0, 6.294, 0.89], [0.0, 1.259, 0.89], [0.0, 3.777, 0.89], [2.518, 6.294, 0.89], [2.518, 1.259, 0.89], [2.518, 3.777, 0.89], [1.259, 3.777, 1.78], [1.259, 6.294, 1.78], [1.259, 1.259, 1.78], [3.777, 3.777, 1.78], [3.777, 6.294, 1.78], [3.777, 1.259, 1.78], [1.259, 5.036, 2.67], [1.259, 7.553, 2.67], [1.259, 2.518, 2.67], [3.777, 5.036, 2.67], [3.777, 7.553, 2.67], [3.777, 2.518, 2.67], [2.518, 2.518, 3.561], [2.518, 5.036, 3.561], [2.518, 0.0, 3.561], [5.036, 2.518, 3.561], [5.036, 5.036, 3.561], [5.036, 0.0, 3.561], [0.001, 1.258, 4.448], [5.036, 6.296, 4.45], [2.52, 6.298, 4.449], [2.522, 1.256, 4.448], [2.524, 3.776, 4.448], [0.003, 3.775, 4.448], [1.26, 6.295, 5.325], [1.262, 1.268, 5.322], [1.264, 3.772, 5.324], [3.78, 1.249, 5.35], [3.778, 6.298, 5.351], [3.782, 3.785, 5.35], [1.261, 5.011, 6.195], [1.26, 0.028, 6.19], [1.264, 2.519, 6.221], [3.782, 2.518, 6.23], [3.779, 7.525, 6.267], [3.785, 5.066, 6.26], [2.488, 5.043, 7.121], [0.041, 7.542, 7.124], [2.481, 7.545, 7.12], [0.009, 2.523, 7.122], [2.521, 2.518, 7.123], [0.04, 5.046, 7.127], [0.01, 1.246, 7.972], [2.517, 1.243, 7.969], [2.092, 6.294, 7.987], [2.522, 3.792, 7.973], [0.011, 3.793, 7.976], [0.424, 6.294, 7.994], [3.784, 3.84, 8.778], [3.779, 1.201, 8.778], [1.271, 1.217, 8.8], [1.272, 3.813, 8.795], [2.512, 6.298, 9.278], [-0.006, 6.295, 9.282], [1.254, 6.29, 10.628], [0.435, 2.512, 11.278], [1.601, 4.457, 12.09], [1.601, 0.567, 12.091], [4.135, 0.849, 12.279], [4.135, 4.174, 12.278], [3.116, 6.288, 12.864], [2.668, 2.512, 12.967], [0.401, 4.403, 14.146], [0.401, 0.616, 14.146], [1.645, 2.51, 15.147], [1.698, 6.286, 14.889], [4.15, 2.508, 15.078], [4.195, 6.285, 15.152], [2.923, 0.617, 16.024], [2.924, 4.401, 16.024], [0.39, 2.508, 17.154], [0.494, 6.285, 17.115], [1.683, 4.411, 18.084], [1.683, 0.608, 18.084], [4.22, 4.394, 18.059], [4.22, 0.619, 18.058]]}}, {"contact_face": "(10-10)", "contact_strains_percent": [0.4, -6.8], "area_angstrom2": 50.7, "formula": "C144As24Ni24O16", "electron_barrier_eV": 2.77, "hole_barrier_eV": 2.52, "interface_energy_J_per_m2": -0.64, "k_mesh": [6, 4, 1], "largest_force_eV_per_angstrom": 0.263, "relaxation_settled": true, "thickest_mixed_layer_angstrom": 0.0, "contact_atoms": 48, "contact_atoms_over_3.6_angstrom_from_the_semiconductors": 48, "structure_from_the_learned_potential": {"lattice_angstrom": [[5.035, 0.0, 0.0], [0.0, 10.071, 0.0], [0.06, -2.661, 34.762]], "species": ["As", "As", "As", "As", "As", "As", "Ni", "Ni", "Ni", "Ni", "Ni", "Ni", "As", "As", "As", "O", "O", "O", "O", "O", "O", "O", "O", "C", "C", "C", "C", "C", "C", "C", "C", "C", "C", "C", "C", "C", "C", "C", "C", "C", "C", "C", "C", "C", "C", "C", "C", "C", "C", "C", "C", "C", "C", "C", "C", "C", "C", "C", "C", "C", "C", "C", "C", "C", "C", "C", "C", "C", "C", "C", "C", "C", "C", "C", "C", "C", "C", "C", "C", "C", "C", "C", "C", "C", "C", "C", "C", "C", "C", "C", "C", "C", "C", "C", "C", "C", "C", "C", "C", "C", "C", "C", "C", "C", "C", "C", "C", "C", "C", "C", "C", "C", "C", "C", "C", "C", "C", "C", "C", "C", "C", "C", "C", "C", "C", "C", "C", "C", "C", "C", "C", "C", "C", "C", "C", "C", "C", "C", "C", "C", "C", "C", "C", "C", "C", "C", "C", "C", "C", "C", "C", "C", "C", "C", "C", "C", "C", "C", "C", "C", "C", "C", "C", "C", "C", "C", "C", "O", "O", "O", "O", "O", "O", "O", "O", "As", "As", "As", "Ni", "Ni", "Ni", "Ni", "Ni", "Ni", "As", "As", "As", "As", "As", "As", "Ni", "Ni", "Ni", "Ni", "Ni", "Ni", "As", "As", "As", "As", "As", "As", "Ni", "Ni", "Ni", "Ni", "Ni", "Ni"], "cartesian_positions_angstrom": [[0.47, 0.71, -14.263], [0.338, 7.414, -14.231], [0.504, 4.076, -14.213], [2.702, 9.143, -13.194], [3.209, 2.357, -13.178], [2.954, 5.743, -13.119], [4.224, 7.664, -12.228], [1.679, 3.832, -12.225], [4.27, 0.446, -12.277], [1.65, 0.974, -12.245], [1.617, 7.361, -12.231], [4.285, 4.14, -12.192], [0.438, 5.762, -11.083], [0.203, 2.343, -11.036], [0.66, 9.142, -11.045], [2.463, 7.559, -8.29], [4.983, 7.556, -8.28], [3.785, 2.531, -7.923], [1.265, 10.013, -7.923], [1.26, 2.529, -7.924], [3.788, 10.008, -7.918], [3.781, 5.106, -7.909], [1.258, 5.102, -7.919], [0.001, 2.523, -7.104], [5.04, 10.059, -7.1], [5.038, 5.051, -7.097], [2.521, 2.523, -7.11], [2.526, 10.056, -7.105], [2.516, 5.05, -7.101], [2.508, 7.553, -7.098], [5.025, 7.554, -7.088], [0.002, 1.26, -6.241], [2.519, 1.258, -6.248], [0.002, 3.781, -6.238], [2.519, 3.78, -6.242], [2.522, 8.817, -6.23], [5.035, 8.819, -6.225], [0.003, 6.293, -6.222], [2.516, 6.292, -6.229], [3.775, 1.256, -5.348], [1.263, 1.252, -5.353], [3.775, 3.779, -5.343], [1.262, 3.777, -5.345], [1.261, 8.812, -5.337], [3.776, 8.809, -5.328], [1.261, 6.3, -5.331], [3.773, 6.297, -5.335], [3.776, 2.516, -4.455], [1.26, 2.51, -4.457], [3.777, 0.003, -4.447], [1.258, 10.074, -4.446], [1.259, 5.035, -4.449], [3.777, 5.036, -4.448], [3.776, 7.55, -4.445], [1.259, 7.558, -4.448], [2.518, 7.553, -3.561], [2.518, 0.0, -3.561], [2.518, 2.518, -3.561], [2.518, 5.036, -3.561], [0.0, 7.553, -3.561], [0.0, 0.0, -3.561], [0.0, 2.518, -3.561], [5.036, 5.036, -3.561], [2.518, 8.812, -2.67], [2.518, 1.259, -2.67], [2.518, 3.777, -2.67], [2.518, 6.294, -2.67], [0.0, 8.812, -2.67], [0.0, 1.259, -2.67], [5.036, 3.777, -2.67], [5.036, 6.294, -2.67], [3.777, 6.294, -1.78], [3.777, 8.812, -1.78], [3.777, 1.259, -1.78], [3.777, 3.777, -1.78], [1.259, 6.294, -1.78], [1.259, 8.812, -1.78], [1.259, 1.259, -1.78], [1.259, 3.777, -1.78], [3.777, 7.553, -0.89], [3.777, 10.071, -0.89], [3.777, 2.518, -0.89], [3.777, 5.036, -0.89], [1.259, 7.553, -0.89], [1.259, 10.071, -0.89], [1.259, 2.518, -0.89], [1.259, 5.036, -0.89], [0.0, 5.036, 0.0], [0.0, 7.553, 0.0], [0.0, 0.0, 0.0], [0.0, 2.518, 0.0], [2.518, 5.036, 0.0], [2.518, 7.553, 0.0], [2.518, 0.0, 0.0], [2.518, 2.518, 0.0], [0.0, 6.294, 0.89], [0.0, 8.812, 0.89], [0.0, 1.259, 0.89], [5.036, 3.777, 0.89], [2.518, 6.294, 0.89], [2.518, 8.812, 0.89], [2.518, 1.259, 0.89], [2.518, 3.777, 0.89], [1.259, 3.777, 1.78], [1.259, 6.294, 1.78], [1.259, 8.812, 1.78], [1.259, 1.259, 1.78], [3.777, 3.777, 1.78], [3.777, 6.294, 1.78], [3.777, 8.812, 1.78], [3.777, 1.259, 1.78], [1.259, 5.036, 2.67], [1.259, 7.553, 2.67], [1.259, 0.0, 2.67], [1.259, 2.518, 2.67], [3.777, 5.036, 2.67], [3.777, 7.553, 2.67], [3.777, 0.0, 2.67], [3.777, 2.518, 2.67], [2.518, 2.518, 3.561], [2.518, 5.036, 3.561], [2.518, 7.553, 3.561], [2.518, 0.0, 3.561], [5.036, 2.518, 3.561], [5.036, 5.036, 3.561], [5.036, 7.553, 3.561], [0.0, 0.0, 3.561], [2.517, 3.776, 4.447], [5.036, 3.776, 4.442], [2.519, 6.297, 4.446], [5.033, 1.258, 4.447], [2.518, 1.256, 4.448], [-0.003, 6.294, 4.443], [2.514, 8.813, 4.453], [5.035, 8.812, 4.454], [1.256, 3.775, 5.331], [3.779, 3.776, 5.332], [1.257, 6.295, 5.334], [3.776, 6.293, 5.338], [1.258, 1.259, 5.335], [1.258, 8.812, 5.344], [3.776, 1.255, 5.338], [3.774, 8.816, 5.345], [1.253, 5.032, 6.216], [3.776, 5.032, 6.213], [3.78, 2.519, 6.215], [1.258, 2.52, 6.215], [1.257, 7.545, 6.231], [1.256, 10.076, 6.235], [3.773, 0.007, 6.236], [3.772, 7.549, 6.232], [2.516, 5.038, 7.105], [2.517, 2.511, 7.109], [-0.002, 5.041, 7.109], [5.04, 2.51, 7.111], [2.511, 7.544, 7.123], [-0.001, 7.548, 7.126], [2.516, 0.007, 7.127], [5.033, 10.077, 7.13], [2.496, 3.776, 7.972], [5.016, 3.777, 7.973], [5.032, 6.277, 7.984], [5.036, 1.274, 7.989], [2.516, 1.272, 7.993], [-0.004, 8.811, 7.988], [2.513, 6.278, 7.985], [2.511, 8.81, 7.99], [1.256, 1.32, 8.805], [1.255, 6.228, 8.801], [3.773, 6.238, 8.803], [3.774, 8.806, 8.802], [3.777, 1.325, 8.803], [1.253, 8.812, 8.807], [2.443, 3.771, 9.163], [4.969, 3.772, 9.167], [2.785, 8.083, 11.92], [3.26, 4.805, 11.932], [2.95, 1.428, 11.976], [4.196, 2.994, 13.102], [1.827, 9.848, 13.103], [1.789, 6.168, 13.11], [4.207, 6.698, 13.142], [1.77, 3.343, 13.116], [4.257, 9.594, 13.114], [0.53, 1.413, 14.011], [0.23, 4.797, 14.068], [0.732, 8.078, 14.064], [2.95, 3.072, 15.107], [3.108, 9.806, 15.11], [2.969, 6.44, 15.133], [4.258, 4.734, 16.253], [4.288, 8.063, 16.179], [4.272, 1.486, 16.202], [1.73, 4.761, 16.169], [1.763, 8.197, 16.25], [1.742, 1.326, 16.196], [0.547, 3.076, 17.361], [0.514, 6.436, 17.344], [0.412, 9.805, 17.339], [3.088, 4.751, 18.306], [3.004, 8.124, 18.297], [2.948, 1.413, 18.289], [4.249, 6.489, 19.473], [4.28, 9.839, 19.399], [4.265, 2.997, 19.451], [1.741, 6.368, 19.381], [1.771, 9.789, 19.462], [1.761, 3.164, 19.451]]}, "structure_relaxed_in_r2scan": {"lattice_angstrom": [[5.035, 0.0, 0.0], [0.0, 10.071, 0.0], [0.082, -2.63, 34.915]], "species": ["As", "As", "As", "As", "As", "As", "Ni", "Ni", "Ni", "Ni", "Ni", "Ni", "As", "As", "As", "O", "O", "O", "O", "O", "O", "O", "O", "C", "C", "C", "C", "C", "C", "C", "C", "C", "C", "C", "C", "C", "C", "C", "C", "C", "C", "C", "C", "C", "C", "C", "C", "C", "C", "C", "C", "C", "C", "C", "C", "C", "C", "C", "C", "C", "C", "C", "C", "C", "C", "C", "C", "C", "C", "C", "C", "C", "C", "C", "C", "C", "C", "C", "C", "C", "C", "C", "C", "C", "C", "C", "C", "C", "C", "C", "C", "C", "C", "C", "C", "C", "C", "C", "C", "C", "C", "C", "C", "C", "C", "C", "C", "C", "C", "C", "C", "C", "C", "C", "C", "C", "C", "C", "C", "C", "C", "C", "C", "C", "C", "C", "C", "C", "C", "C", "C", "C", "C", "C", "C", "C", "C", "C", "C", "C", "C", "C", "C", "C", "C", "C", "C", "C", "C", "C", "C", "C", "C", "C", "C", "C", "C", "C", "C", "C", "C", "C", "C", "C", "C", "C", "C", "O", "O", "O", "O", "O", "O", "O", "O", "As", "As", "As", "Ni", "Ni", "Ni", "Ni", "Ni", "Ni", "As", "As", "As", "As", "As", "As", "Ni", "Ni", "Ni", "Ni", "Ni", "Ni", "As", "As", "As", "As", "As", "As", "Ni", "Ni", "Ni", "Ni", "Ni", "Ni"], "cartesian_positions_angstrom": [[0.461, 0.704, -14.356], [0.211, 7.41, -14.324], [0.589, 4.077, -14.326], [2.694, 9.144, -13.255], [3.205, 2.343, -13.254], [2.907, 5.735, -13.202], [4.21, 7.675, -12.258], [1.664, 3.786, -12.269], [4.259, 0.423, -12.325], [1.63, 0.999, -12.316], [1.592, 7.351, -12.363], [4.279, 4.165, -12.36], [0.463, 5.733, -11.195], [0.102, 2.336, -11.167], [0.736, 9.146, -11.152], [2.504, 7.552, -8.309], [5.035, 7.552, -8.3], [3.775, 2.517, -7.917], [1.262, 10.015, -7.914], [1.259, 2.51, -7.918], [3.782, 10.01, -7.916], [3.776, 5.101, -7.908], [1.258, 5.1, -7.913], [-0.001, 2.518, -7.104], [5.041, 10.054, -7.101], [5.034, 5.053, -7.098], [2.519, 2.517, -7.107], [2.52, 10.054, -7.106], [2.515, 5.053, -7.101], [2.504, 7.552, -7.113], [5.037, 7.552, -7.104], [0.0, 1.255, -6.242], [2.517, 1.255, -6.246], [-0.004, 3.781, -6.238], [2.521, 3.781, -6.243], [2.516, 8.815, -6.233], [5.038, 8.815, -6.229], [0.001, 6.289, -6.226], [2.517, 6.29, -6.23], [3.776, 1.254, -5.348], [1.261, 1.259, -5.346], [3.775, 3.776, -5.341], [1.261, 3.775, -5.347], [1.258, 8.815, -5.334], [3.775, 8.814, -5.338], [1.26, 6.29, -5.333], [3.774, 6.296, -5.331], [3.777, 2.513, -4.453], [1.258, 2.519, -4.452], [3.778, 0.0, -4.448], [1.259, 10.072, -4.452], [1.259, 5.032, -4.447], [3.777, 5.034, -4.448], [3.778, 7.557, -4.448], [1.259, 7.55, -4.448], [2.518, 7.553, -3.561], [2.518, 0.0, -3.561], [2.518, 2.518, -3.561], [2.518, 5.036, -3.561], [0.0, 7.553, -3.561], [0.0, 0.0, -3.561], [0.0, 2.518, -3.561], [5.036, 5.036, -3.561], [2.518, 8.812, -2.67], [2.518, 1.259, -2.67], [2.518, 3.777, -2.67], [2.518, 6.294, -2.67], [0.0, 8.812, -2.67], [0.0, 1.259, -2.67], [5.036, 3.777, -2.67], [5.036, 6.294, -2.67], [3.777, 6.294, -1.78], [3.777, 8.812, -1.78], [3.777, 1.259, -1.78], [3.777, 3.777, -1.78], [1.259, 6.294, -1.78], [1.259, 8.812, -1.78], [1.259, 1.259, -1.78], [1.259, 3.777, -1.78], [3.777, 7.553, -0.89], [3.777, 10.071, -0.89], [3.777, 2.518, -0.89], [3.777, 5.036, -0.89], [1.259, 7.553, -0.89], [1.259, 10.071, -0.89], [1.259, 2.518, -0.89], [1.259, 5.036, -0.89], [0.0, 5.036, 0.0], [0.0, 7.553, 0.0], [0.0, 0.0, 0.0], [0.0, 2.518, 0.0], [2.518, 5.036, 0.0], [2.518, 7.553, 0.0], [2.518, 0.0, 0.0], [2.518, 2.518, 0.0], [0.0, 6.294, 0.89], [0.0, 8.812, 0.89], [0.0, 1.259, 0.89], [5.036, 3.777, 0.89], [2.518, 6.294, 0.89], [2.518, 8.812, 0.89], [2.518, 1.259, 0.89], [2.518, 3.777, 0.89], [1.259, 3.777, 1.78], [1.259, 6.294, 1.78], [1.259, 8.812, 1.78], [1.259, 1.259, 1.78], [3.777, 3.777, 1.78], [3.777, 6.294, 1.78], [3.777, 8.812, 1.78], [3.777, 1.259, 1.78], [1.259, 5.036, 2.67], [1.259, 7.553, 2.67], [1.259, 0.0, 2.67], [1.259, 2.518, 2.67], [3.777, 5.036, 2.67], [3.777, 7.553, 2.67], [3.777, 0.0, 2.67], [3.777, 2.518, 2.67], [2.518, 2.518, 3.561], [2.518, 5.036, 3.561], [2.518, 7.553, 3.561], [2.518, 0.0, 3.561], [5.036, 2.518, 3.561], [5.036, 5.036, 3.561], [5.036, 7.553, 3.561], [0.0, 0.0, 3.561], [2.517, 3.778, 4.45], [5.033, 3.778, 4.45], [2.517, 6.297, 4.448], [5.034, 1.258, 4.449], [2.518, 1.256, 4.448], [-0.002, 6.296, 4.45], [2.516, 8.81, 4.453], [5.036, 8.812, 4.454], [1.258, 3.773, 5.336], [3.776, 3.774, 5.339], [1.258, 6.295, 5.339], [3.776, 6.295, 5.339], [1.259, 1.26, 5.335], [1.259, 8.813, 5.351], [3.776, 1.257, 5.336], [3.776, 8.811, 5.348], [1.255, 5.033, 6.222], [3.775, 5.036, 6.224], [3.774, 2.513, 6.224], [1.255, 2.518, 6.221], [1.257, 7.554, 6.236], [1.258, 10.074, 6.234], [3.775, -0.002, 6.233], [3.774, 7.552, 6.24], [2.518, 5.034, 7.116], [2.516, 2.515, 7.115], [-0.004, 5.034, 7.116], [5.034, 2.515, 7.117], [2.514, 7.553, 7.135], [0.001, 7.55, 7.135], [2.517, 0.006, 7.13], [5.032, 10.077, 7.13], [2.511, 3.774, 7.997], [5.039, 3.775, 7.998], [5.028, 6.274, 7.993], [5.034, 1.279, 7.989], [2.516, 1.277, 7.989], [-0.007, 8.816, 7.999], [2.516, 6.275, 7.991], [2.515, 8.816, 7.995], [1.258, 1.32, 8.799], [1.256, 6.241, 8.796], [3.771, 6.238, 8.808], [3.77, 8.81, 8.814], [3.776, 1.324, 8.799], [1.257, 8.808, 8.806], [2.495, 3.765, 9.193], [5.043, 3.771, 9.194], [2.71, 8.078, 12.007], [3.346, 4.827, 12.002], [2.912, 1.451, 12.042], [4.19, 2.982, 13.194], [1.84, 9.869, 13.21], [1.804, 6.152, 13.157], [4.21, 6.73, 13.184], [1.774, 3.389, 13.105], [4.261, 9.564, 13.115], [0.536, 1.426, 14.048], [0.221, 4.811, 14.096], [0.734, 8.083, 14.106], [2.854, 3.082, 15.167], [3.221, 9.82, 15.172], [2.958, 6.453, 15.203], [4.29, 4.721, 16.271], [4.272, 8.02, 16.312], [4.263, 1.578, 16.267], [1.775, 4.787, 16.326], [1.756, 8.31, 16.27], [1.739, 1.24, 16.236], [0.588, 3.083, 17.408], [0.598, 6.467, 17.394], [0.316, 9.829, 17.383], [3.198, 4.769, 18.377], [2.932, 8.133, 18.366], [2.912, 1.447, 18.351], [4.281, 6.57, 19.441], [4.261, 9.898, 19.492], [4.281, 2.944, 19.502], [1.761, 6.293, 19.493], [1.738, 9.801, 19.432], [1.77, 3.295, 19.517]]}}], "run_times": ["structure search with the learned potential PET-MAD, 2 runs (152 to 208 atoms): 1,307 to 1,768 s each on 16 vCPUs (AMD EPYC).", "r²SCAN relaxation in our DFT code, 2 runs (152 to 208 atoms): 254 to 1,783 s each on 16 vCPUs (Intel Xeon).", "r²SCAN single point in our DFT code, 2 runs (152 to 208 atoms): 602 to 1,711 s each on 16 vCPUs (Intel Xeon)."]}